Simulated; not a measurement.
{"formula": "Ni3GaB", "space_group": "P6_3/mmc", "property": "electric field gradients and quadrupole couplings", "method": {"name": "r²SCAN", "program": "our DFT code", "known_error": "In our tests on 74 crystals, 83 quadrupole couplings of various elements lay typically 10% from the measured ones, and within 25% four times in five, though small ones can be far off."}, "notes": ["The gradients are for atoms at rest. Vzz is the tensor's principal value of largest size. A coupling is the size of eQVzz/h, for the isotope's tabulated quadrupole moment Q (Stone, IAEA, INDC(NDS)-0833, 2021).", "The gradient at Ni is less sure than the known error says. In our repeats of gradients over 0.3 × 10²¹ V/m² that passed our other checks, our DFT code's and VASP's sizes differed by over a quarter at 17 of 48 sites of Ni and 12 of 44 of Ir, against 4% of all others."], "caution": "Some of these results are doubtful; see the notes after them.", "values": {"sites": {"Ni": {"Vzz_1e21_V_per_m2": 1.43, "asymmetry": 0.42, "isotope": "61Ni", "quadrupole_coupling_size_MHz": 5.62, "highest_NQR_line_MHz": 2.89}, "Ga": {"Vzz_1e21_V_per_m2": -11.0, "asymmetry": 0.0, "Vzz_axis": "along c", "isotope": "69Ga", "quadrupole_coupling_size_MHz": 45.3, "highest_NQR_line_MHz": 22.7}, "B": {"Vzz_1e21_V_per_m2": 0.79, "asymmetry": 0.0, "isotope": "11B", "quadrupole_coupling_size_MHz": 0.777, "highest_NQR_line_MHz": 0.388}}}, "structure": {"cell": {"a": 5.487, "c": 3.974}, "sites": [["Ni", "6h", 0.8185, 0.637, 0.25], ["Ga", "2c", "1/3", "2/3", 0.25], ["B", "2a", 0, 0, 0]], "relaxed_in": "r²SCAN", "starting_structure": "a calculated one from the Alexandria database"}, "ground_state": {"method": "r²SCAN", "program": "our DFT code", "energy_above_hull_meV_per_atom": 82, "magnetic_order": "none"}, "notes_on_the_results": {"notes": ["By Löwdin's projections, Ga's p orbital along the axis of Vzz holds 1.00 electrons, and the two across it 0.79 each on average. These counts move charge from anions to cations, so they compare only between sites with like neighbours, and to about 0.03 electron. In our tests such counts followed large changes of a gradient, but not always those of about 10%.", "At Ni and B, a coarser mesh of k-points may change the gradient by up to a quarter, or by 0.04 × 10²¹ V/m² where it is small."]}, "run_times": {"this_property": ["Our DFT code, r²SCAN single point with electric field gradients (10 atoms, 4,725 k-points): 14 s on 16 vCPUs (AMD EPYC).", "Our DFT code, r²SCAN single point with electric field gradients (10 atoms, 2,304 k-points): 28 s on 4 vCPUs (AMD EPYC).", "Our DFT code, r²SCAN single point (10 atoms, 1,053 k-points): 24 s on 4 vCPUs (AMD EPYC).", "Together these used 7.2 vCPU-minutes."]}}